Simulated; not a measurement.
{"material": "amorphous SiO₂/largely crystalline HfO₂ with an oxide layer of 50% Ca and 50% Ga", "family": "dipole layers between amorphous silica and largely crystalline hafnia", "design": {"dopant": "Ca", "codopant": "Ga", "share": 50}, "added_cations_1e14_per_cm2": {"Ca": 3.63, "Ga": 3.63}, "method": "Learned potentials made this structure. NEP89 quenched the two films, and PET-MAD relaxed them, and then, with every mass set to 25 u, melted the middle of the stack at 5000 K, held it at 3200 K for 4.5 ps, cooled it to 1400 K in 9 ps and then to 100 K, and relaxed it. r²SCAN at 500 eV (PAW, Γ point, dipole correction) then relaxed it for up to 12 steps, towards 0.12 eV/Å. Atoms tagged 0 stayed where the potentials put them, and those tagged 2 moved as one body. The undoped stacks' and crystalline oxides' values were calculated beforehand in the DFT code, with the same PAW files. A threshold shift is the vacuum step of a blank, which is the same stack with a layer of HfO₂, less this stack's.", "check_against_measurements": "This method missed its check: for six elements, differences between mean shifts were 0.32 V off, where 0.25 was allowed and predicting no change gives 0.44. That supports a large change's direction, and not its size. The other quantities are unchecked. No measured shift was compared for Ca. No measured shift was compared for Ga.", "limits": "There is no silicon channel, gate metal or fixed charge, and the layer was put at the interface by hand. The potentials have no explicit long-range electrostatics. PET-MAD's energies favour large dipoles more than r²SCAN's do, so it probably exaggerates differences between layers. The slab's free faces can set its gap. The melt's height is fixed by an assumed volume for each oxide, which the added thickness mostly repeats.", "note": "This is one small glass. Its step scatters from glass to glass by 0.6 to 1.2 V, depending on the layer, so only the mean of many is a prediction. A state's shares are as the DFT code divides it among the atoms, and another division would give other shares.", "zero_of_the_shifts": "The blank only adds HfO₂ to HfO₂, which should shift nothing, yet its vacuum step lies 0.26 ± 0.05 V from that of the stack with no layer, for an unknown cause. So the zero of these shifts is unsure by about that much, and those from the blank were mostly more negative than the measured ones.", "threshold_shift_of_all_cells_V": {"mean": -0.454, "standard_error": 0.081, "cells": 127, "mean_from_the_stack_with_no_layer": -0.193}, "r2SCAN": {"vacuum_step_hafnia_less_silica_eV": -0.682, "slab_gap_eV": 4.304, "highest_filled_state_shares": {"O": 0.94, "Si": 0.0, "Hf": 0.03, "Ga": 0.03, "Ca": 0.0}, "lowest_empty_state_shares": {"O": 0.61, "Si": 0.09, "Hf": 0.13, "Ga": 0.08, "Ca": 0.09}, "threshold_shift_V": -0.092, "largest_force_left_eV_per_angstrom": 0.083, "dopants": {"Ca": {"effective_coordination_number": 4.66, "oxygen_bond_angstrom": 2.354, "share_of_its_oxygens_on_Si": 0.3, "share_of_its_oxygens_on_Hf": 0.65}, "Ga": {"effective_coordination_number": 4.18, "oxygen_bond_angstrom": 1.872, "share_of_its_oxygens_on_Si": 0.5, "share_of_its_oxygens_on_Hf": 0.36}}, "Si_O_Si_bridges": 45, "oxygens_on_one_Si": 7, "O_O_bonds": 0}, "structure_from_the_learned_potentials": {"cell_angstrom": [10.5, 10.5, 29.0], "elements": "O O O O O O Si O O O O Si O Si O O O O O O Si Si O O O Si O O Si Si O O Si O O O Si Si O O O Si O Si O Si O O O O O Si Si Si O O Si Si O Si O Si O Si O O O Si O O O Si O O O Hf O O O Hf Hf Hf O O O Hf Hf O O O O O O O O O O O Hf O O Hf O Hf O Hf O O Hf Hf O O Hf O O Hf Hf Hf O O O O O Hf Hf Hf O O O O O O Hf O O O Hf Hf O O Hf Hf O O O O Ga Ga Ca O Ga Ca Ca O Ga Ca O O O O O O", "tags": "100011010110110101000100011010111101001101001011100110001101101100100010121122221211212212122221111112212112212121122112222121111212211211122212111111111111111111", "positions_angstrom": [[10.447, 5.01, 12.578], [0.661, 9.747, 8.358], [6.392, 0.08, 6.093], [7.056, 6.276, 7.982], [8.933, 0.598, 11.819], [6.585, 4.278, 9.723], [3.548, 4.322, 8.604], [0.388, 0.132, 13.38], [1.014, 5.761, 5.735], [2.347, 8.26, 9.879], [4.286, 7.802, 14.778], [2.032, 4.522, 6.034], [4.853, 3.833, 11.63], [6.316, 9.005, 10.03], [0.21, 8.219, 6.24], [8.551, 1.841, 9.554], [8.786, 9.761, 7.082], [3.594, 5.772, 9.62], [6.623, 9.384, 8.507], [3.448, 2.837, 9.252], [7.683, 5.137, 8.913], [4.561, 8.3, 13.239], [4.848, 4.446, 7.635], [6.923, 8.059, 6.157], [3.56, 4.6, 5.382], [10.373, 5.909, 9.682], [3.58, 1.738, 12.676], [0.083, 6.417, 8.146], [1.765, 9.757, 9.57], [8.781, 2.547, 8.107], [7.14, 7.869, 10.87], [2.316, 4.014, 12.24], [3.65, 7.332, 10.334], [3.075, 9.413, 13.27], [0.452, 0.403, 5.979], [0.318, 2.395, 11.787], [10.4, 6.648, 6.536], [6.131, 1.59, 6.66], [0.63, 4.504, 10.119], [4.357, 0.957, 15.527], [1.228, 3.154, 5.585], [0.802, 3.944, 11.673], [7.602, 1.926, 7.219], [0.953, 1.858, 6.546], [0.195, 6.978, 10.854], [5.069, 4.354, 6.028], [8.77, 5.721, 9.931], [4.865, 8.315, 9.846], [7.102, 2.494, 11.62], [2.431, 1.623, 7.155], [10.278, 2.245, 7.6], [0.103, 0.78, 11.937], [7.776, 1.22, 10.832], [3.51, 1.493, 8.347], [5.62, 2.829, 5.708], [5.017, 1.381, 7.813], [7.229, 6.876, 12.184], [6.406, 3.954, 11.302], [8.871, 6.285, 6.05], [3.741, 3.331, 12.702], [0.946, 10.461, 10.804], [7.275, 6.494, 6.391], [8.74, 7.068, 12.74], [10.287, 6.649, 12.418], [2.263, 4.556, 7.646], [8.531, 4.134, 7.975], [6.69, 0.004, 10.689], [10.399, 9.663, 6.912], [6.222, 5.468, 5.636], [3.064, 0.186, 9.156], [0.765, 7.445, 13.373], [7.186, 9.444, 6.972], [7.508, 1.56, 19.93], [3.996, 10.239, 23.606], [3.236, 8.769, 17.605], [9.44, 8.06, 19.51], [9.232, 2.592, 21.604], [7.492, 7.798, 23.56], [7.498, 10.241, 23.609], [5.743, 3.84, 23.188], [5.714, 2.725, 19.511], [7.495, 1.181, 22.084], [9.049, 1.669, 17.589], [0.686, 9.045, 19.086], [3.994, 2.546, 23.556], [8.73, 3.257, 16.167], [3.998, 6.426, 22.083], [9.245, 0.062, 21.795], [2.098, 6.494, 18.187], [3.993, 4.989, 23.614], [9.295, 4.142, 18.004], [2.238, 2.586, 21.603], [0.498, 4.986, 23.618], [9.24, 7.84, 21.603], [5.747, 0.063, 21.791], [5.697, 1.506, 17.818], [8.092, 9.99, 15.934], [7.476, 7.015, 19.828], [2.209, 2.589, 19.364], [9.391, 6.683, 18.018], [0.511, 3.877, 19.868], [5.748, 9.091, 23.181], [5.741, 2.589, 21.6], [3.832, 5.302, 17.985], [7.493, 4.99, 23.618], [9.327, 2.571, 19.473], [1.984, 3.989, 17.76], [0.488, 2.544, 23.559], [9.242, 3.84, 23.193], [5.594, 7.891, 19.44], [5.747, 5.31, 21.799], [4.03, 1.364, 19.934], [7.495, 6.429, 22.088], [4.025, 6.607, 19.877], [6.08, 7.305, 13.236], [2.249, 9.088, 23.181], [0.499, 6.423, 22.086], [7.505, 0.2, 17.575], [4.891, 3.978, 16.82], [2.254, 7.835, 21.596], [7.488, 2.547, 23.561], [4.002, 7.796, 23.554], [9.247, 5.313, 21.806], [2.339, 8.026, 19.462], [3.995, 1.177, 22.081], [0.488, 5.298, 18.509], [0.491, 6.65, 20.06], [1.447, 8.936, 15.653], [0.418, 1.403, 19.876], [0.504, 7.794, 23.553], [3.971, 3.837, 19.441], [2.247, 5.308, 21.796], [9.246, 9.092, 23.186], [7.052, 4.146, 19.222], [10.396, 3.416, 15.318], [0.496, 10.235, 23.612], [7.59, 5.627, 18.024], [4.101, 0.033, 18.26], [3.983, 9.242, 19.874], [2.243, 0.06, 21.792], [0.494, 1.176, 22.086], [2.244, 3.839, 23.189], [5.941, 9.433, 18.183], [5.748, 7.838, 21.596], [5.68, 6.47, 17.881], [8.628, 9.626, 18.75], [2.894, 7.827, 16.011], [5.374, 2.402, 16.032], [5.33, 5.689, 15.032], [3.211, 5.963, 16.088], [4.064, 0.413, 13.793], [0.511, 10.378, 17.288], [7.492, 0.139, 13.994], [7.579, 4.966, 16.155], [1.323, 9.11, 13.827], [2.08, 4.053, 15.364], [4.105, 3.877, 14.176], [2.388, 1.122, 17.952], [7.026, 5.24, 12.065], [5.462, 9.752, 13.232], [7.13, 2.159, 15.403], [3.88, 7.358, 11.963]]}, "structure_after_r2SCAN": {"cell_angstrom": [10.5, 10.5, 29.0], "elements": "O O O O O O Si O O O O Si O Si O O O O O O Si Si O O O Si O O Si Si O O Si O O O Si Si O O O Si O Si O Si O O O O O Si Si Si O O Si Si O Si O Si O Si O O O Si O O O Si O O O Hf O O O Hf Hf Hf O O O Hf Hf O O O O O O O O O O O Hf O O Hf O Hf O Hf O O Hf Hf O O Hf O O Hf Hf Hf O O O O O Hf Hf Hf O O O O O O Hf O O O Hf Hf O O Hf Hf O O O O Ga Ga Ca O Ga Ca Ca O Ga Ca O O O O O O", "tags": "100011010110110101000100011010111101001101001011100110001101101100100010121122221211212212122221111112212112212121122112222121111212211211122212111111111111111111", "positions_angstrom": [[10.444, 4.951, 12.517], [0.661, 9.747, 8.358], [6.392, 0.08, 6.093], [7.056, 6.276, 7.982], [8.948, 0.58, 11.781], [6.569, 4.275, 9.704], [3.548, 4.322, 8.604], [0.43, 0.152, 13.35], [1.014, 5.761, 5.735], [2.34, 8.227, 9.794], [4.09, 7.639, 14.591], [2.032, 4.522, 6.034], [4.834, 3.838, 11.627], [6.313, 8.973, 10.027], [0.21, 8.219, 6.24], [8.567, 1.836, 9.544], [8.786, 9.761, 7.082], [3.591, 5.749, 9.56], [6.623, 9.384, 8.507], [3.448, 2.837, 9.252], [7.683, 5.137, 8.913], [4.418, 8.14, 13.086], [4.848, 4.446, 7.635], [6.923, 8.059, 6.157], [3.56, 4.6, 5.382], [10.381, 5.901, 9.672], [3.572, 1.582, 12.306], [0.083, 6.417, 8.146], [1.774, 9.74, 9.55], [8.781, 2.547, 8.107], [7.136, 7.81, 10.831], [2.291, 3.913, 12.315], [3.627, 7.292, 10.248], [2.896, 9.23, 13.021], [0.452, 0.403, 5.979], [0.327, 2.358, 11.666], [10.4, 6.648, 6.536], [6.131, 1.59, 6.66], [0.688, 4.511, 10.084], [4.04, 0.752, 15.212], [1.228, 3.154, 5.585], [0.807, 3.902, 11.615], [7.602, 1.926, 7.219], [0.953, 1.858, 6.546], [0.181, 6.971, 10.844], [5.069, 4.354, 6.028], [8.784, 5.684, 9.935], [4.851, 8.308, 9.846], [7.065, 2.449, 11.573], [2.431, 1.623, 7.155], [10.278, 2.245, 7.6], [0.111, 0.753, 11.898], [7.791, 1.199, 10.8], [3.51, 1.493, 8.347], [5.62, 2.829, 5.708], [5.017, 1.381, 7.813], [7.198, 6.815, 12.155], [6.392, 3.919, 11.275], [8.871, 6.285, 6.05], [3.733, 3.14, 12.588], [0.942, 10.405, 10.786], [7.275, 6.494, 6.391], [8.707, 7.008, 12.712], [10.248, 6.59, 12.391], [2.263, 4.556, 7.646], [8.531, 4.134, 7.975], [6.722, -0.037, 10.7], [10.399, 9.663, 6.912], [6.222, 5.468, 5.636], [3.064, 0.186, 9.156], [0.717, 7.335, 13.383], [7.186, 9.444, 6.972], [7.16, 1.337, 19.403], [3.651, 10.036, 23.097], [3.29, 8.361, 17.304], [9.136, 7.883, 19.022], [8.888, 2.389, 21.096], [7.148, 7.595, 23.052], [7.153, 10.038, 23.1], [5.399, 3.636, 22.68], [5.354, 2.597, 18.937], [7.15, 0.978, 21.575], [8.689, 1.561, 17.104], [0.411, 8.863, 18.682], [3.649, 2.343, 23.047], [8.391, 3.115, 15.682], [3.654, 6.223, 21.574], [8.901, -0.141, 21.286], [1.735, 6.378, 17.572], [3.648, 4.786, 23.105], [8.988, 4.005, 17.492], [1.894, 2.382, 21.094], [0.154, 4.782, 23.11], [8.896, 7.636, 21.094], [5.403, -0.14, 21.282], [5.4, 1.26, 17.363], [7.717, 9.826, 15.542], [7.138, 6.86, 19.311], [1.855, 2.387, 18.904], [9.069, 6.516, 17.539], [0.174, 3.716, 19.37], [5.403, 8.888, 22.672], [5.396, 2.386, 21.092], [3.5, 5.076, 17.622], [7.149, 4.787, 23.109], [8.919, 2.467, 18.988], [1.698, 3.797, 17.299], [0.144, 2.34, 23.05], [8.898, 3.637, 22.684], [5.2, 7.709, 18.924], [5.402, 5.107, 21.29], [3.734, 1.193, 19.427], [7.15, 6.226, 21.58], [3.636, 6.377, 19.39], [5.999, 7.208, 13.149], [1.904, 8.885, 22.672], [0.154, 6.22, 21.577], [7.193, 0.041, 17.205], [4.787, 3.654, 16.817], [1.91, 7.632, 21.088], [7.143, 2.344, 23.052], [3.658, 7.593, 23.045], [8.902, 5.11, 21.297], [2.037, 7.838, 19.001], [3.65, 0.974, 21.572], [0.165, 5.131, 18.005], [0.189, 6.456, 19.546], [1.32, 8.798, 15.573], [0.043, 1.24, 19.339], [0.159, 7.591, 23.044], [3.576, 3.674, 19.119], [1.902, 5.104, 21.287], [8.901, 8.889, 22.677], [6.906, 3.908, 18.885], [10.07, 3.236, 14.851], [0.152, 10.032, 23.103], [7.291, 5.432, 17.642], [3.82, -0.142, 17.809], [3.632, 9.093, 19.487], [1.899, -0.144, 21.284], [0.15, 0.972, 21.577], [1.9, 3.636, 22.68], [5.712, 9.277, 17.851], [5.403, 7.635, 21.088], [5.362, 6.228, 17.419], [8.482, 9.502, 18.234], [2.645, 7.493, 15.779], [5.031, 2.287, 15.556], [5.221, 5.611, 14.847], [3.032, 5.614, 15.647], [3.853, 0.234, 13.48], [0.081, 10.32, 17.053], [7.203, 0.055, 13.659], [7.257, 4.836, 15.728], [1.22, 9.038, 13.776], [1.72, 3.871, 14.928], [4.106, 3.454, 14.141], [2.081, 0.895, 17.513], [7.045, 5.172, 12.048], [5.268, 9.583, 12.947], [6.787, 2.056, 14.9], [3.808, 7.16, 11.852]]}, "run_times": ["melt and quench of 2 cells with the learned potential PET-MAD, 64 runs (162 atoms): 1,924 to 5,153 s each on 4 vCPUs (AMD EPYC, Intel Xeon).", "r²SCAN relaxation, 127 runs (162 atoms): 104 to 951 s each on 16 vCPUs (AMD EPYC, Intel Xeon).", "HSE06 single point, 4 runs (162 atoms): 453 to 1,264 s each on 16 vCPUs (AMD EPYC, Intel Xeon)."]}